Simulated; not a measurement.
{"formula": "ScMn2", "space_group": "P6_3/mmc", "property": "relaxed structure and ground state", "method": {"name": "vdW-DF2", "program": "VASP 6.6.1", "in_general": "The crystal is relaxed with density functional theory in VASP, a plane-wave PAW code, using vdW-DF2, a nonlocal van der Waals functional, with spin. DFT starts from a learned potential's guess (PET-MAD or PET-OMat) where that lies near the starting structure, and from the starting structure too where the guess goes far. A few collinear magnetic orders are tried wherever a moment survives, and the relaxation keeps the starting symmetry unless such an order lowers it. All this is at 0 K, for perfectly ordered crystals, without zero-point energy, spin–orbit coupling or a Hubbard U. VASP gives the energies, forces and stresses, and our own optimiser moves the atoms and the cell, with the stress corrected for the finite cutoff.", "caveats": ["This functional's exchange is a GGA's, which makes a magnetic insulator's gap far too narrow, or closes it. In our test rev-vdW-DF2 gave NiCl₂ 1.0 eV, where HSE06 gave 4.2."]}, "notes": ["This functional's exchange is a GGA's, which makes a magnetic insulator's gap far too narrow, or closes it. In our test rev-vdW-DF2 gave NiCl₂ 1.0 eV, where HSE06 gave 4.2."], "caution": "Some of these results are doubtful; see the notes after them.", "structure": {"cell": {"a": 4.946, "c": 8.321}, "sites": [["Sc", "4f", "1/3", "2/3", 0.0645], ["Mn", "2a", 0, 0, 0], ["Mn", "6h", 0.8285, 0.657, 0.25]], "relaxed_in": "vdW-DF2", "starting_structure": "a calculated one from the Materials Project", "before_relaxation": {"space_group": "P6_3/mmc", "cell": {"a": 5.342, "c": 8.235}, "sites": [["Sc", "4f", "1/3", "2/3", 0.0659], ["Mn", "2a", 0, 0, 0], ["Mn", "6h", 0.829, 0.658, 0.25]]}}, "values": {"volume_Å3_per_atom": 14.69, "density_g_per_cm3": 5.83, "formation_energy_eV_per_atom": -0.21, "band_gap_eV": 0.0, "magnetic_order": "antiferromagnetic", "net_spin_moment_μB_per_formula_unit": 0.0, "largest_atomic_spin_moment_μB": 1.74}, "notes_on_the_results": {"notes": ["Relaxed ScMn₂: space group P6_3/mmc, 12 atoms in the primitive cell, 14.69 Å³ per atom, 5.83 g/cm³", "Neighbours: Sc has 12 Mn (3 at 2.91, 6 at 2.92 and 3 at 2.96 Å) and 4 Sc (3 at 3.05 and 1 at 3.09 Å). Mn1 has 6 Mn at 2.55 Å and 6 Sc at 2.91 Å [icosahedron]. Mn2 has 6 Mn (2 at 2.40, 2 at 2.54 and 2 at 2.55 Å) and 6 Sc (4 at 2.92 and 2 at 2.96 Å) [icosahedron].", "Formation energy: −0.210 eV per atom, from hcp Sc (space group P6_3/mmc) and antiferromagnetic γ-Mn (space group I4/mmm, not its usual form).", "Magnetism: antiferromagnetic, with no net moment. Spins are opposed in all of the Mn1–Mn1 pairs at 4.16 Å and in 2/3 at 4.95 Å. The spins form alternating (102) layers, 3.0 Å apart. The moments within atomic spheres, whose radii are about 0.4 of each atom's shortest bond and so grow with it, are Mn1 ±1.74 μB.", "This is the lowest state found from 44 collinear starts (one more did not converge). On one structure close to the final one, rougher runs with fewer k-points give the states these energies in meV per magnetic atom, by the share of pairs that are opposed: this order (all of Mn1–Mn1 at 4.16 Å and 2/3 at 4.95 Å), −53; all of Mn1–Mn1 at 4.16 Å and none at 4.95 Å, −37; parallel (1.3 μB on only 1/4 of the Mn), 0. With each relaxed and with the full k-points, this state lies 52 meV per magnetic atom below parallel spins. The list leaves out further states, from +0.1 up. The atoms that count as magnetic here are 1/4 of the Mn.", "By our own fit to the orders' energies, the couplings compete. So a non-collinear order, which this search leaves out, is likely to be lower.", "This order strains the crystal by up to 0.3%, which is averaged out in the structure above.", "Band gap (vdW-DF2): none, so it is a metal. The density of states at the Fermi level, averaged over about 0.1 eV, is 1.04 per eV per atom."]}, "run_times": {"this_calculation": ["VASP, vdW-DF2 single point, 46 runs (12 atoms): from 2.5 min (48 k-points, spin-polarised, light settings) to 22 min (196 k-points, spin-polarised, light settings) on 16 vCPUs, summing to 7.9 h.", "VASP, vdW-DF2 single point, 10 runs (24 atoms, spin-polarised, light settings): from 15 min to 4.0 h (both of those: 96 k-points) on 32 vCPUs, summing to 17 h.", "The learned potential PET-OMat, finite-difference Hessian to precondition DFT's relaxation, 18 runs: from 8 s (12 atoms) to 17 s (24 atoms) on 4 vCPUs, summing to 3.4 min.", "VASP, vdW-DF2 relaxation, 13 runs (12 atoms, spin-polarised): from 16 min (144 k-points, 3 steps) to 2.3 h (144 k-points, 14 steps) on 16 vCPUs, summing to 11 h.", "VASP, vdW-DF2 relaxation, 5 runs (24 atoms, spin-polarised): from 44 min (54 k-points, 5 steps) to 3.4 h (60 k-points, 6 steps) on 32 vCPUs (AMD EPYC), summing to 11 h.", "VASP, vdW-DF2 single point, with its SCF unconverged, 5 runs (24 atoms, 96 k-points, spin-polarised, light settings): 1.8 to 3.9 h each on 32 vCPUs, summing to 13 h.", "VASP, check of an input that wasn't run, unfinished, 4 runs: 1 to 2 s each on 32 vCPUs (AMD EPYC), summing to 6 s.", "VASP, vdW-DF2 single point with band energies (24 atoms, 160 k-points, bands at 87 k-points, spin-polarised): 85 min on 32 vCPUs (AMD EPYC).", "Together these used 1660 vCPU-hours."]}}